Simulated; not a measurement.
{"formula": "Rb3K3CdBr8", "space_group": "R-3m", "property": "band gap", "method": {"name": "HSE06, without phonons or spin–orbit coupling, but for the values that name the coupling", "program": "dft"}, "notes": ["Coordinates of k are in the reciprocal axes of the conventional cell."], "values": {"band_gap_eV": 4.63, "gap_type": "indirect, but nearly direct", "valence_top_at": "zone-boundary point k = (0, 0.5, 1)", "conduction_bottom_at": "Γ", "least_direct_gap_eV": 4.66, "least_direct_gap_at": "Γ", "band_gap_with_spin_orbit_eV": 4.55}, "structure": {"cell": {"a": 9.248, "c": 23.42}, "sites": [["Rb", "9d", 0.5, 0, 0.5], ["K", "9e", 0.5, 0, 0], ["Cd", "3a", 0, 0, 0], ["Br", "6c", 0, 0, 0.2545], ["Br", "18h", 0.1448, 0.8552, 0.0687]], "relaxed_in": "r²SCAN+rVV10", "starting_structure": "a calculated one from the Alexandria database"}, "ground_state": {"method": "r²SCAN+rVV10", "program": "dft", "energy_above_hull_meV_per_atom": 32, "band_gap_eV": 3.96, "magnetic_order": "none"}, "notes_on_the_results": {"notes": ["The gap with spin–orbit coupling is HSE06's, less the 0.08 eV that the coupling takes from the gap in r²SCAN on this structure."], "on_the_method": {"known_error": "In our tests on ten ionic halides to which it gave 4 to 6 eV, HSE06 was 1.1 to 2.6 eV narrower than the measured band gap."}}, "run_times": {"this_property": ["HSE06 single point (15 atoms, 2×2×2 k-mesh): 4 s on 16 vCPUs (AMD EPYC).", "r²SCAN single point, 2 runs (15 atoms): 13 s (16 k-points) and 23 s (4×4×4 k-mesh) on 4 vCPUs (Intel Xeon).", "r²SCAN single point with band energies (15 atoms, 16 k-points, bands at 30 k-points): 5 s on 16 vCPUs (AMD EPYC).", "r²SCAN single point with band energies (15 atoms, 16 k-points, bands at 21 k-points): 17 s on 4 vCPUs (Intel Xeon).", "r²SCAN+SOC single point with band energies (15 atoms, 16 k-points, with a search for the band edges over many further k-points): 12 s on 16 vCPUs (AMD EPYC).", "Together these used 9.1 vCPU-minutes.", "Of these, the runs added for a study of the band edges with spin–orbit coupling (methods run: r²SCAN, r²SCAN+SOC) used 8.1 vCPU-minutes.", "A calculation may also rest on runs that weren't added for it."]}}